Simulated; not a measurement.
{"formula": "CaLa2Mg2", "space_group": "Cmcm", "property": "plasma frequency and Fermi velocity", "method": {"name": "r²SCAN", "program": "The DFT code and BoltzTraP2 26.3.1", "known_error": "In our tests on 28 metals, its plasma frequencies missed the measured ones by 13% in the median and were mostly too high, most of all in the magnets Fe and FeSn, at 1.7 and 2.6 times the measured."}, "notes": ["BoltzTraP2 interpolated the bands from 890 irreducible k-points. The sums over the Fermi surface are at 300 K, without spin–orbit coupling. The plasma frequency is Drude's, unscreened. All electrons are taken to have one mean free path λ, which isn't calculated. Correlations that make electrons heavier are left out.", "These are the figures of the magnetic order that is given, and can change much with that order."], "caution": "The crystal's structure or ground state is in some doubt; see the notes after the results.", "values": {"plasma_frequency_eV": 2.19, "rms_fermi_velocity_1e5_m_per_s": 2.41, "resistivity_times_mean_free_path_1e-16_ohm_m2": 27.4, "lowest_plasma_frequency_eV": 1.75, "highest_plasma_frequency_eV": 2.56, "resistivity_times_mean_free_path_along_best_axis_1e-16_ohm_m2": 21.7, "resistivity_times_mean_free_path_along_worst_axis_1e-16_ohm_m2": 39.6, "spin_polarisation_of_current_percent": -8}, "structure": {"cell": {"a": 3.867, "b": 29.96, "c": 5.678}, "sites": [["Ca", "4c", 0, 0.1489, 0.25], ["La", "4c", 0, 0.7659, 0.25], ["La", "4c", 0, 0.9559, 0.25], ["Mg", "4c", 0, 0.3618, 0.25], ["Mg", "4c", 0, 0.5547, 0.25]], "relaxed_in": "r²SCAN", "starting_structure": "a calculated one from the Alexandria database"}, "ground_state": {"method": "r²SCAN", "program": "dft", "energy_above_hull_meV_per_atom": 35, "magnetic_order": "ferromagnetic", "kind_of_order_is_decided_in_this_method": false}, "notes_on_the_results": {"notes": ["The plasma frequency is 2.56 eV along a, 2.19 along c and 1.75 along b, with a root mean square of 2.19.", "The resistivity times λ is 21.7 × 10⁻¹⁶ Ω m² along a, 26.3 along c and 39.6 along b, with a harmonic mean of 27.4.", "The mean plasma frequency is 1.49 eV for the majority spin and 1.61 eV for the minority spin, which add in squares. In these sums the two spins have 0.47 and 0.57 states per eV and atom, with root-mean-square velocities of 2.44 and 2.39 × 10⁵ m/s. With one relaxation time, the current's spin polarisation is 8%, in favour of the minority spin.", "The remaining notes are on the crystal's structure and ground state.", "The magnetic order is undecided, since the lowest states are too close to rank with confidence. DFT often gives a metal weak moments that the real one lacks, so this one's may not be real."]}, "run_times": {"this_property": ["r²SCAN single point with band energies, 7 runs (10 atoms, 480 k-points, spin-polarised): from 44 s (bands at 68 k-points) to 92 s (bands at 890 k-points) on 16 vCPUs (AMD EPYC), summing to 7.6 min.", "BoltzTraP2, band interpolation and Boltzmann transport, 4 runs (10 atoms): from 3 s (17 bands, 68 irreducible k-points) to 12 s (18 bands, 890 irreducible k-points) on 4 vCPUs (AMD EPYC), summing to 25 s.", "Together these used 2.1 vCPU-hours."]}}